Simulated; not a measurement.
{"formula": "BaCa(CO3)2", "space_group": "P2_1/m", "property": "point defect", "of": {"defect": "interstitial H"}, "method": {"name": "r²SCAN supercell at one k-point, searched from several starting structures in PBEsol, corrected for its size, and set against HSE06's band edges", "program": "VASP 6.6.1, with our DFT code for the band edges and the permittivity, and pydefect 0.10.1 for the correction", "known_error": "Hydrogen's levels were 0.07 eV from measured ones on average in eight semiconductors, though in wide gaps it came out deep where a shallow state is also seen; formation energies were 0.5 eV off for Schottky and Frenkel pairs, nearly all in halides, and a like calculation of neutral oxygen vacancies was 0.8 eV off."}, "notes": ["Charges from +1 to −1 were calculated, in a supercell of 80 atoms whose images lie 10.3 Å apart. There, at one mean-value k-point, away from Γ, VASP relaxed eleven defect structures with PBEsol, and then, with r²SCAN, the best at each charge that the defect held. A relaxation stops, often at its first step in the second functional, once it is predicted to gain under 4 meV more in the first or 8 meV in the second, and that gain is counted. One that runs out of steps may have up to 50 meV left. The size correction (after Kumagai and Oba) uses a static permittivity of 7.4 to 9.6 by axis.", "Only its likeliest places were calculated, so a lower one may have been missed. Only the nearest neighbours are listed, so longer bonds may be left out. HSE06 often makes so wide a gap too narrow, by a few tenths of an eV or, in the widest, by over 2 eV, so levels may lie further from one edge or both than is given, and one just inside the true gap may be missed. The edges' error also passes into the formation energies of charged states, and of those with a shallow or localised carrier.", "The remaining notes are on the crystal's structure and ground state.", "The gap in r²SCAN is typically 20 to 30% too narrow, by our tests."], "caution": "Some of these results are doubtful; see the notes after them.", "values": {"host_band_gap_eV": 6.72, "stable_charges": [1, -1], "transition_levels": [{"charges": "+1/-1", "above_valence_band_eV": 3.29, "below_conduction_band_eV": 3.43}], "formation_energy_with_fermi_level_at_valence_band_top_eV": {"+1": -1.56, "-1": 5.03}, "formation_energy_with_fermi_level_in_mid_gap_eV": 1.66, "growth_for_these_energies": {"favours_the_defect": "most", "chemical_potentials_from_elements_at_0_K_eV": {"H": -0.71}, "in_equilibrium_with": ["H₂ gas at 1000 K and 1 bar"]}}, "structure": {"cell": {"a": 6.541, "b": 5.249, "c": 8.094, "beta": 106.21}, "sites": [["Ba", "2e", 0.2102, 0.25, 0.3518], ["Ca", "2e", 0.3038, 0.25, 0.8767], ["C", "2e", 0.7478, 0.25, 0.399], ["C", "2e", 0.7531, 0.25, 0.8854], ["O", "2e", 0.64, 0.25, 0.5085], ["O", "2e", 0.9374, 0.25, 0.8638], ["O", "4f", 0.1923, 0.5382, 0.6538], ["O", "4f", 0.3475, 0.5394, 0.1064]], "relaxed_in": "r²SCAN", "starting_structure": "a measured one from the Crystallography Open Database"}, "ground_state": {"method": "r²SCAN", "program": "our DFT code", "energy_above_hull_meV_per_atom": 0, "magnetic_order": "none"}, "notes_on_the_results": {"notes": ["Aligned by the mean electrostatic potential, HSE06's valence-band top lies 0.87 eV below r²SCAN's, and its conduction-band bottom 0.47 eV above r²SCAN's, whose gap is 5.38 eV with the supercell's settings. Unless it is said below, a deep level stays put while those edges move, so its depth changes by that edge's shift.", "The level (+1/−1) takes more than one electron at once (negative U), and there the charge 0 lies 1.10 eV higher with its hole self-trapped (and its self-interaction taken out).", "At a charge of +1, it has 2 O at 1.18 to 1.26 Å. At a charge of −1, it has 1 C at 1.12 Å.", "These further numbers aren't settled. The distortion that traps the hole costs 1.61 eV, so that its light would peak at 2.91 eV.", "With the Fermi level at the valence-band top, the formation energy is 2.83 eV at a charge of 0. By these runs that charge is never stable.", "H₂ is taken as no richer than at 1000 K and 1 bar, and all else is at 0 K. Steam and hydrogen's other gaseous compounds are counted only as solids at 0 K, so in a crystal that hydrogen reduces easily the true formation energy is higher. With the Fermi level less than 1.56 eV above the valence-band top, or less than 1.70 eV below the conduction-band bottom, its energy is below zero, so it would form until it had pushed the Fermi level back."]}, "run_times": {"this_property": ["Our DFT code, r²SCAN single point (20 atoms, 36 k-points): 9 s on 4 vCPUs (AMD EPYC).", "Our DFT code, HSE06 single point with band energies (20 atoms, 24 k-points, bands at 2 k-points): 53 s on 16 vCPUs (AMD EPYC).", "Our DFT code, r²SCAN single point with band energies (20 atoms, 72 k-points, bands at 4 k-points): 15 s on 4 vCPUs (AMD EPYC).", "Our DFT code, r²SCAN DFPT Γ-point phonons, permittivity and Born charges with their ground state (20 atoms, 36 k-points, further k-points of its own for the field's response): 36 s on 16 vCPUs (AMD EPYC).", "pydefect, finite-size charge corrections, 19 runs: 2 to 3 s each on 4 vCPUs, summing to 40 s.", "Its runs, timed or not, include those on the perfect crystal, and any on an element, but not those behind its hull of competing phases."]}}